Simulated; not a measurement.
{"property": "migration barrier, by several methods", "host": "GeO2", "host_structure": "rutile", "defect": "interstitial Cu", "charge": 1, "unpaired_electrons": 0, "definition": "The highest point of the lowest path that was found on which the guest can travel without end in at least one direction, counted from the defect's lowest form (a form is a relaxed local minimum), at a fixed charge and spin. As for diffusion in equilibrium, the path needn't pass through that form, though a guest that starts there has to get out of it first. The guest may take a host atom's site while that atom stays beside it (within 3.3 Å for the lowest form, unless the path has a lower one, and about 4.7 Å on the way, or 0.3 Å more in the larger cell). It leaves out the energy to form the defect, and any trapping at others. That path is r²SCAN's, for travel along [0 0 1]. A rough first look in r²SCAN tried the charges +2, +1 and 0, and set aside 0, for which it had no lowest form that held its carriers. This one was taken as the lowest of the rest over part of the gap. It needn't be the stable one at a given Fermi level.", "in_every_method": "The structures are r²SCAN's, in fixed supercells on the host's r²SCAN lattice, and the other methods' values are at those. A method shares the doubts of those that it builds on. There is no zero-point, thermal or spin–orbit term, and the two functionals have no added dispersion term. The values are for supercells with no spin polarisation, and a state with opposite moments on two parts of the defect can be lower. A charged cell has a uniform background, and no correction, which would nearly cancel in a barrier.", "check_against_measurements": "The only measured barriers of interstitials in oxides were of H, Li and He in TiO₂, SnO₂ and In₂O₃. The methods agreed far better with each other than with those. The search can miss a lower form or path, which no later method would mend, and a measured barrier can include trapping or be along a harder direction.", "methods": [{"method": "r²SCAN", "program": "dft", "how": "Plane-wave PAW DFT, on the host's r²SCAN lattice, with the supercell fixed and all atoms free. Forms were relaxed from many starts and joined by climbing-image elastic bands, in r²SCAN at 420 eV, in 96 sites with one mean-value k-point. The search then went on from its low forms and hops in 288 sites with one mean-value k-point. In all it took 54 relaxations and 41 bands in r²SCAN. r²SCAN's barrier is from single points on the deciding structures, at 520 eV with 2×2×2 k-points. Those runs were made earlier, and aren't among the times below.", "known_error": "It missed 5 measured barriers in oxides by 0.42 eV on average (at worst 1.16 too low).", "barrier_eV": 0.1}, {"method": "HSE06", "program": "dft", "how": "r²SCAN's value, plus the change from r²SCAN to HSE06 in self-consistent single points, in 96 sites at 520 eV with one mean-value k-point.", "known_error": "It missed 5 measured barriers in oxides by 0.44 eV on average (at worst 1.17 too low).", "barrier_eV": 0.07}, {"method": "RPA+ on r²SCAN's orbitals", "program": "dft", "how": "r²SCAN's value, plus the change from r²SCAN to exact exchange with random-phase correlation and a local short-range correction, evaluated once on r²SCAN's orbitals. That is for the whole cell of 96 sites at 500 eV, without the cores' correlation, at the one k-point (½, ½, 0).", "known_error": "It missed 5 measured barriers in oxides by 0.47 eV on average (at worst 1.16 too low). Another k-point moved its change by up to 0.24 eV in a test with a small gap, and by 0.03 or less in four others.", "barrier_eV": 0.09, "each_run_with_its_scf": ["32.6 minutes on 32 vCPUs, with 28 GiB", "30.5 minutes on 32 vCPUs, with 28 GiB"]}, {"method": "RPA+ on HSE06's orbitals", "program": "dft", "how": "HSE06's value, plus the change from HSE06 to exact exchange with random-phase correlation and a local short-range correction, evaluated once on HSE06's orbitals. That is for the whole cell of 96 sites at 500 eV, without the cores' correlation, at the one k-point (½, ½, 0).", "known_error": "It missed 5 measured barriers in oxides by 0.47 eV on average (at worst 1.16 too low). Other k-points moved its change by up to 0.05 eV in five hops in Si and Ge.", "barrier_eV": 0.07, "each_run_with_its_scf": ["37.6 minutes on 32 vCPUs, with 40 GiB", "36.2 minutes on 32 vCPUs, with 40 GiB"]}, {"method": "CCSD(T) embedded in RPA+", "program": "dft", "how": "The value in RPA+ on HSE06's orbitals, plus the change when coupled cluster with singles, doubles and perturbative triples replaces it for 58 electrons on and around 1 Cu and 5 O, in the same cell and at the same k-point. It keeps about 8 to 11 virtual natural orbitals for each occupied one, with an MP2 correction for more. The rest of the crystal stays in RPA+.", "known_error": "It missed 5 measured barriers in oxides by 0.46 eV on average (at worst 1.13 too low). A larger region or more virtual orbitals moved it by up to 0.03 eV in five simple closed-shell hops.", "barrier_eV": 0.09, "each_run_with_its_scf_and_rpa": ["77.8 minutes on 32 vCPUs, with 40 GiB", "76.3 minutes on 32 vCPUs, with 40 GiB"]}], "warnings_in_those_runs": {"correlation_precision": "With these settings, the correlated method runs partly below double precision."}, "structures": {"about": "r²SCAN's places in the smaller cell, in Å, of the atoms near the change, at the minimum and then at the saddle, where like atoms are paired by nearness. The saddle needn't lie beside the minimum, so the arrows needn't show a single hop, and an atom's periodic image may be nearer to the guest than the place that is shown. A star marks CCSD(T)'s region.", "unit_cell_ang": [[4.41, 0.0, 0.0], [0.0, 4.41, 0.0], [0.0, 0.0, 2.87]], "supercell_ang": [[0.0, 8.821, 5.74], [8.821, 0.0, -5.74], [0.0, 8.821, -5.74]], "atoms": ["Cu* 0.00 0.00 0.00 → 0.12 -0.01 0.58", "O* -0.66 1.60 0.62 → -0.70 1.61 0.58", "O* 1.19 -1.48 0.58 → 1.22 -1.54 0.58", "O* -1.19 -1.13 -0.98 → -1.14 -1.00 -0.88", "O* 1.67 0.84 -0.83 → 1.67 0.84 -0.83", "O* -1.10 -0.93 2.03 → -1.14 -1.00 2.04", "Ge -2.14 -0.11 0.63 → -2.15 -0.13 0.58", "O 1.63 0.82 1.99 → 1.67 0.84 2.00", "Ge 0.28 2.35 -0.86 → 0.28 2.29 -0.87", "Ge 2.61 -0.02 0.60 → 2.66 0.00 0.58", "Ge 0.30 -2.41 -0.90 → 0.29 -2.36 -0.88", "O -0.56 1.32 -2.25 → -0.56 1.31 -2.26", "Ge 0.31 2.24 2.04 → 0.28 2.29 2.03", "Ge 0.29 -2.29 2.02 → 0.29 -2.36 2.04", "O 1.14 -1.41 -2.27 → 1.13 -1.40 -2.27", "O -2.78 0.78 -0.85 → -2.80 0.79 -0.86", "Ge -1.94 -0.07 -2.31 → -1.91 -0.06 -2.30", "O -0.56 1.32 3.44 → -0.56 1.31 3.42", "O -0.57 -3.14 0.58 → -0.58 -3.15 0.58", "O 1.19 3.08 0.58 → 1.18 3.07 0.58"]}, "run_times": ["r²SCAN single point, in the DFT code, 2 runs (97 atoms): 10 to 11 s each on 16 vCPUs (AMD EPYC).", "HSE06 single point, in the DFT code, 2 runs (97 atoms): 56 s each on 16 vCPUs (AMD EPYC).", "RPA+ single point on r²SCAN's orbitals, in the DFT code, 2 runs (97 atoms): 1,832 to 1,960 s each on 32 vCPUs (AMD EPYC).", "RPA+ single point on HSE06's orbitals, in the DFT code, 2 runs (97 atoms): 2,171 to 2,256 s each on 32 vCPUs (AMD EPYC).", "CCSD(T) within RPA+ single point on HSE06's orbitals, in the DFT code, 2 runs (97 atoms): 4,581 to 4,667 s each on 32 vCPUs (AMD EPYC)."]}